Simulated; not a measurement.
{"formula": "EuTe", "space_group": "Fm-3m", "property": "the elastic constants, and the bulk, shear and Young's moduli", "method": {"name": "small strains, starting from the crystal as relaxed in r²SCAN", "program": "VASP 6.6.1", "run_in": "r²SCAN", "as_run": ["VASP strained the relaxed crystal, in r²SCAN."], "in_general": "The cell is strained slightly along each independent direction, its atoms are relaxed, and the elastic constants are read from the stresses, in the ground state's own method and magnetic order. The moduli are Hill's means for a dense polycrystal at 0 K. They say how a perfect crystal gives at first, and nothing of when it yields or breaks. Our DFT code, VASP or ABINIT gives the forces and stresses, and our own scripts fit the constants to them. Outside our DFT code they also relax the atoms, and they correct VASP's stress for its cutoff.", "caveats": ["The ground state's runs didn't search the filling of the open d or f shell, so a state of lower energy, perhaps with a gap, may have been missed."]}, "notes": ["VASP strained the relaxed crystal, in r²SCAN."], "structure": {"cell": {"a": 6.547}, "sites": [["Eu", "4a", 0, 0, 0], ["Te", "4b", 0.5, 0.5, 0.5]], "relaxed_in": "r²SCAN", "starting_structure": "a measured one from the Crystallography Open Database"}, "values": {"bulk_modulus_in_GPa": 37, "shear_modulus_in_GPa": 26, "Young's_modulus_in_GPa": 62}, "notes_on_the_results": {"notes": ["Elastic constants in GPa (atoms relaxed under strains of about 2%): C₁₁ = 96.1, C₁₂ = 6.8, C₄₄ = 17.2.", "A polycrystal, by Hill's mean: bulk modulus 36.6 GPa, shear modulus 25.5 GPa, Young's modulus 62.1 GPa, Poisson's ratio 0.22."]}, "run_times": {"this_calculation": ["The learned potential PET-OMat, finite-difference Hessian to precondition DFT's relaxation, 3 runs (2 atoms): 1 s each on 4 vCPUs (Intel Xeon), summing to 3 s.", "VASP, r²SCAN relaxation in a fixed cell for the elastic constants, 2 runs (2 atoms, 18×18×18 k-mesh, spin-polarised, 1 step): 6.7 to 6.8 min each on 32 vCPUs.", "VASP, r²SCAN relaxation in a fixed cell for the elastic constants (2 atoms, 18×18×18 k-mesh, spin-polarised, 1 step): 2.0 min on 16 vCPUs (AMD EPYC).", "Together these used 7.8 vCPU-hours."]}}